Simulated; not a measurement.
{"formula": "La2Pt3AuSn4", "space_group": "P-4m2", "property": "Bader charges", "method": {"name": "r²SCAN, with Bader's analysis of the density", "program": "our DFT code", "known_error": "In our tests on over 100 crystals, our DFT code's and VASP's mean charges of an element differed by 0.01 e in the median, and by about 0.3 e at most, in perchlorates, where our DFT code's match a calculation with all the electrons."}, "notes": ["Sites are numbered by element in the order of the structure's list, and are given only where an element's atoms differ by 0.05 e or more.", "A Bader charge is not an oxidation state: in a salt it's usually smaller, and in an alloy it also counts how the atoms share the space.", "Our own script averages the atoms' charges, and gives any maximum of the density on a bond between two like atoms of a non-metal or metalloid to those atoms.", "Electrons between the atoms, as in an electride, count as an atom's unless the density has a maximum there.", "The values leave out spin–orbit coupling."], "values": {"mean_charges_e": {"La": 1.64, "Pt": -1.4, "Au": -0.91, "Sn": 0.46}, "charges_of_unlike_sites_e": {"Pt1": -1.16, "Pt2": -1.51, "Sn1": 0.51, "Sn2": 0.51, "Sn3": 0.41}, "mean_basin_volumes_Å3": {"La": 23.2, "Pt": 26.2, "Au": 24.2, "Sn": 20.3}}, "structure": {"cell": {"a": 4.64, "c": 10.711}, "sites": [["La", "2g", 0, 0.5, 0.2437], ["Pt", "1a", 0, 0, 0], ["Pt", "2g", 0, 0.5, 0.6244], ["Au", "1b", 0.5, 0.5, 0], ["Sn", "1c", 0.5, 0.5, 0.5], ["Sn", "1d", 0, 0, 0.5], ["Sn", "2g", 0, 0.5, 0.868]], "relaxed_in": "r²SCAN", "starting_structure": "a calculated one from the Alexandria database"}, "ground_state": {"method": "r²SCAN", "program": "our DFT code", "energy_above_hull_meV_per_atom": 12, "magnetic_order": "none"}, "run_times": {"this_property": ["Our DFT code, r²SCAN single point with Bader charges (10 atoms, 384 k-points): 44 s on 4 vCPUs (AMD EPYC)."]}}